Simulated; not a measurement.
{"formula": "Pb2O3", "space_group": "R-3", "property": "point defect", "of": {"defect": "F on O's site"}, "method": {"name": "DD-RSH-CAM supercell at one k-point, with the atoms held where r²SCAN+rVV10 left them after a search in PBEsol, and corrected for its size", "program": "VASP 6.6.1, with our DFT code for the band gap and the permittivities, and pydefect 0.10.1 for the correction", "known_error": "Seventeen donors' levels were 0.19 eV from measured ones on average, but the six deeper than 0.1 eV were 0.4 off and the worst 1.7."}, "notes": ["Charges from +1 to −1 were calculated, in a supercell of 60 atoms whose images lie 10.6 Å apart. There, at one mean-value k-point, away from Γ, VASP relaxed eleven defect structures with PBEsol, and then, with r²SCAN+rVV10, the best at each charge that the defect held. A relaxation stops, often at its first step in the second functional, once it is predicted to gain under 4 meV more in the first or 8 meV in the second, and that gain is counted. One that runs out of steps may have up to 50 meV left. The size correction (after Kumagai and Oba) uses a static permittivity of 15.2 to 15.6 by axis.", "VASP then ran DD-RSH-CAM on four of the defect's structures and on the perfect cell, with the atoms held. Those are the states that were stable in r²SCAN or might become so, and the hybrid hasn't tested any other charge. The valence-band top is the perfect cell's highest level, moved by r²SCAN's step from its k-point to the true top, and the gap of 2.8 eV is DD-RSH-CAM's by our DFT code. These values leave out spin–orbit coupling, which narrows the ground state's gap by 0.06 eV. DD-RSH-CAM's share of exact exchange falls from 100% at short range to 17% at long range, which is the inverse of the crystal's electronic permittivity, and is half way between at 0.4 Å.", "Only the nearest neighbours are listed, so longer bonds may be left out.", "In our tests on nine oxides of Zn, Cd or main-group metals, DD-RSH-CAM's gap was always wider than the measured one, by 0.7 eV on average. So this gap may be too wide, and levels may lie nearer one edge or both than is given.", "The remaining notes are on the crystal's structure and ground state.", "The gap in r²SCAN+rVV10 is typically 20 to 30% too narrow, by our tests."], "caution": "The crystal's structure or ground state is in some doubt; see the notes after the results.", "values": {"host_band_gap_eV": 2.83, "stable_charges": [1, -1], "transition_levels": [{"charges": "+1/-1", "above_valence_band_eV": 2.14, "below_conduction_band_eV": 0.69}]}, "structure": {"cell": {"a": 5.712, "c": 17.947}, "sites": [["Pb", "6c", 0, 0, 0.1242], ["Pb", "6c", 0, 0, 0.3381], ["O", "18f", 0.0082, 0.3648, 0.9338]], "relaxed_in": "r²SCAN+rVV10", "starting_structure": "a calculated one from the Open Quantum Materials Database"}, "ground_state": {"method": "r²SCAN+rVV10", "program": "our DFT code", "energy_above_hull_meV_per_atom": 38, "magnetic_order": "none"}, "notes_on_the_results": {"notes": ["As the Fermi level rises through the gap, the defect's charge goes from +1 to −1. (+1/−1) lies 2.14 eV above the valence-band top and 0.69 eV below the conduction-band bottom. It takes more than one electron at once (negative U), and there the charge 0 lies 0.32 eV higher.", "Counting from the valence-band top, the study from r²SCAN+rVV10's energies, in HSE06's gap of 2.3 eV, has (+1/−1) at 1.62 eV. That puts (+1/−1) 0.66 eV below HSE06's conduction-band bottom.", "At a charge of +1, it has 3 Pb at 2.31 to 2.49 Å, where O had 3 Pb at 2.17 to 2.31 Å. At a charge of −1, it has 4 Pb at 2.35 to 2.71 Å and 1 O at 2.78 Å, where O had 3 Pb at 2.17 to 2.31 Å, and lies 0.7 Å off the site.", "The remaining notes are on the crystal's structure and ground state.", "The crystal lies 38 meV per atom above another structure of this formula, one from the Materials Project in space group P2_1/c."]}, "run_times": {"this_property": ["Our DFT code, r²SCAN DFPT permittivity and Born charges with their ground state (10 atoms, 98 k-points, further k-points of its own for the field's response): 18 s on 16 vCPUs (AMD EPYC).", "Our DFT code, RPA@r²SCAN dielectric matrix at one q-point with its ground state (10 atoms, 4 k-points, 705 empty bands, 150 eV screening cutoff): 11 s on 16 vCPUs (AMD EPYC).", "Our DFT code, DD-RSH-CAM single point (10 atoms, 4×4×4 k-mesh): 36 s on 16 vCPUs (AMD EPYC).", "Our DFT code, DD-RSH-CAM's screened stand-in single point with band energies (10 atoms, 4×4×4 k-mesh, bands at 4 k-points): 75 s on 16 vCPUs (AMD EPYC).", "Our DFT code, r²SCAN single point, 2 runs (10 atoms): 4 s (4×4×4 k-mesh) and 11 s (245 k-points) on 4 vCPUs (AMD EPYC).", "Our DFT code, r²SCAN single point with band energies, 4 runs (10 atoms): from 5 s (100 k-points, bands at 4 k-points) to 10 s (4×4×4 k-mesh, bands at 72 k-points) on 4 vCPUs (AMD EPYC), summing to 29 s.", "Our DFT code, HSE06 single point with band energies (10 atoms, 4×4×4 k-mesh, bands at 4 k-points): 57 s on 16 vCPUs (AMD EPYC).", "Our DFT code, r²SCAN DFPT Γ-point phonons, permittivity and Born charges with their ground state (10 atoms, 98 k-points, further k-points of its own for the field's response): 32 s on 16 vCPUs (AMD EPYC).", "pydefect, finite-size charge corrections, 21 runs: 2 to 3 s each on 4 vCPUs (AMD EPYC), summing to 53 s.", "Its runs, timed or not, include those on the perfect crystal, and the semilocal search for the defect's structures."]}}